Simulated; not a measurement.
{"molecule": "Ta(NEt)H3", "what": "How (ethylimido)trihydridotantalum ionises, takes up an electron and breaks into ions, in the gas", "formula": "C2H8NTa", "ligands": {"NEt": "ethylimido"}, "about": "Each species is calculated as one molecule in vacuum, in its lowest form found. Molecules are chosen to fill series, and some have never been made.", "series": ["The ions of TaH3X (X doubly bound), in the gas", "The ions of Ta(NEt)X3, in the gas", "Ions by the loss of X from TaH3X (X doubly bound), in the gas", "Ions by the loss of NEt from Ta(NEt)X3, in the gas", "Ions by the loss of H from TaH3X (X doubly bound), in the gas", "Ions by the loss of X from Ta(NEt)X3, in the gas"], "method": {"program": "PySCF 2.15.1, with density fitting. Our own code converges most of its orbitals, by direct minimisation, moves the atoms, and does some of its sums in a faster order.", "structures": "Relaxed in ωB97X-D3(BJ) and def2-TZVP (def2-SVP on C and H past 12 atoms), with core potentials beyond Kr, and with diffuse s and p functions for an anion. Differences of its forces gave the harmonic vibrations. Hirshfeld's charges and spins rest on spherical, spin-restricted Hartree–Fock atoms in their ground configurations, with fractional fillings.", "search": "A neutral's shapes, conformers and spins were searched with the learned potential OrbMol-v2, and then with DFT. Each ion was relaxed in its likely spins, first in def2-SVP, from the neutral's structure, from forms that the potential proposed and, with up to 8 atoms, from stretched and bent ones. It's the lowest form that any start reached, even if its bonds changed. Other isomers weren't searched for, and may lie lower. For NEt⁺, a low form with other bonds that the search had passed over was then tried in ωB97M-V. Whatever its spin, such a further form is given only if, with the shared terms, it's over 0.05 eV below the first in ωB97M-V, and below it in another functional too.", "energies": "Differences of single points on those structures, with all electrons and scalar relativity (X2C), in x2c-TZVPPall with diffuse s, p and d functions (on H, x2c-TZVPall with a diffuse s). Each electronic state is the lowest found in ωB97X-D3(BJ), and the other methods start from it. Open shells are unrestricted, and so is a singlet where that was found to lower it. The main method is ωB97M-V, whose VV10 term is added after convergence, and B2GP-PLYP is a double hybrid. Each species has the spin that is lowest in ωB97M-V, unless all three other functionals put another lower. PBE0, and r²SCAN more so, tend to spread a hole or an extra electron too widely, which makes such ions too stable. An anion counts only if it holds its electron, in ωB97M-V and at its own structure, since the energy of one that doesn't depends on the basis.", "CCSD(T)": "On BHandHLYP's determinant of the same state, in x2c-QZVPPall with diffuse s to f functions (on H, x2c-TZVPPall with diffuse s and p). The empty orbitals are cut to the natural ones with fillings over about 10⁻⁴, and MP2 adds the rest. The valence is correlated, with the outer core of groups 1 to 12 and the filled d shell of groups 13 and 14. It isn't extrapolated to a complete basis.", "shared_terms": "Every method's value includes the same spin–orbit shift, from two-component X2C with Boettger's screening, in a split-valence basis, with 30% exact and 70% non-collinear Slater exchange, whose spin part is scaled where a transition metal's spin would otherwise change. In tests that scaling itself lowered a state by up to 0.14 eV (2% of an ionisation energy), and which states had it isn't recorded. The shift can also miss much of a degenerate level's lowering, which matters most in small radicals of heavy metals. Adiabatic values and thresholds are for 0 K, with the same unscaled zero-point energies. Vertical ones have none. An affinity is positive where the anion lies below the neutral.", "neutrals_whose_search_was_refined_in_PBE0-D3(BJ)_in_dft": ["Ta(NEt)H3", "TaH3", "Ta(NEt)H2"]}, "checks_against_measurements": ["On 24 measured vertical ionisation energies of transition metals' compounds (d⁰ and d¹⁰ halides and oxides, metallocenes and two carbonyls), ωB97M-V is off by a mean of 0.22 eV (2.3%), which passes the limit of 5% that was set beforehand, as do its trends. It had no case like this one, so this counts as unchecked.", "On 23 measured adiabatic ionisation energies of transition metals' compounds (small oxides, carbonyls, Cp compounds and three monofluorides), ωB97M-V is off by a mean of 0.22 eV (2.9%), which passes the limit of 5% that was set beforehand, as do its trends. It had no case like this one, so this counts as unchecked.", "On 36 measured adiabatic electron affinities of transition metals' compounds (mostly oxides and carbonyls, with only two halides), ωB97M-V is off by a mean of 0.20 eV (9.8%), which passes the limit of 12% that was set beforehand, as do its trends. It had no case like this one, so this counts as unchecked.", "On 14 measured vertical detachment energies (two thirds of them of metal halides' closed-shell anions), ωB97M-V is off by a mean of 0.13 eV (2.7%), but that is too few to judge. It gave no value for 1 more. Its mean signed error is -2.0%, and its largest is 0.22 eV. Its differences between related molecules are 17% off, and 5 of the 5 that are clearly not zero have the right sign. The other methods' mean errors are PBE0-D3(BJ) 11.1% on 14, r²SCAN-D4 15.0% on 14, B2GP-PLYP-D3(BJ) 5.4% on 14, CCSD(T) 1.2% on 14.", "On 16 measured thresholds of dissociative ionisation (of halomethanes, three hydrides and three carbonyls), ωB97M-V is off by a mean of 0.25 eV (2.1%), which passes the limit of 3% that was set beforehand, as do its trends. It had no case like this one, so this counts as unchecked.", "Vertical affinities and the other thresholds have no check of their own."], "check_of_the_search": "120 of these molecules, of up to 25 atoms, were drawn at random and calculated again from other starts, with twice the search. Of 63 main-group ones, 59 kept their ionisation energies and adiabatic affinity within 0.05 eV (about 0.5% of an ionisation energy), and in 1 a value changed by over 0.2 eV or only one search found the ion. Of 57 with a transition metal, 54 kept their ionisation energies and adiabatic affinity within 0.05 eV (about 0.5% of an ionisation energy), and in none a value changed by over 0.2 eV or only one search found the ion.", "check_in_a_second_code": "Psi4 1.11 repeated ωB97M-V's single points for 56 small molecules drawn at random, from its own first guess and with no search for the electronic state. Of 99 adiabatic ionisation energies and affinities, 88 agree within 0.02 eV (about 0.2% of an ionisation energy, or 1% of an affinity), and 9 differ by over 0.1 eV. In 8 of those Psi4's total energies are the higher, as they would be if it stopped in a higher state. The median difference is 0.3 meV. ", "doubts": ["Some of these results are doubtful; see the notes after them."], "ionisation": {"vertical_ionisation_energy": {"eV": {"ωB97M-V": 9.7, "PBE0-D3(BJ)": 9.57, "r²SCAN-D4": 9.49, "B2GP-PLYP-D3(BJ)": 10.0, "CCSD(T)": 10.02}, "agreement": "They agree on its sign, and span 0.53 eV (5% of ωB97M-V's).", "of_which_eV": {"spin–orbit": -0.03}}, "adiabatic_ionisation_energy": {"eV": {"ωB97M-V": 9.24, "PBE0-D3(BJ)": 9.13, "r²SCAN-D4": 9.06, "B2GP-PLYP-D3(BJ)": 9.51, "CCSD(T)": 9.53}, "agreement": "They agree on its sign, and span 0.47 eV (5% of ωB97M-V's).", "of_which_eV": {"zero-point": -0.06, "spin–orbit": 0.0}}, "the_ion's_relaxation_from_the_neutral's_structure_in_ωB97M-V_eV": -0.42, "the_orbital_that_is_emptied_in_ωB97M-V": {"percent_on": {"N 2p": 54, "Ta 5d": 23, "H 1s": 15, "C 2p": 5}, "rms_radius_Å": 1.5, "without_that_electron_it_is_a": "doublet"}}, "attachment": {"vertical_electron_affinity": {"eV": {"ωB97M-V": 0.46, "PBE0-D3(BJ)": 0.45, "r²SCAN-D4": 0.46, "B2GP-PLYP-D3(BJ)": 0.3, "CCSD(T)": 0.4}, "agreement": "They agree on its sign, and span 0.16 eV (35% of ωB97M-V's).", "of_which_eV": {"spin–orbit": 0.05}}, "adiabatic_electron_affinity": {"eV": {"ωB97M-V": 0.76, "PBE0-D3(BJ)": 0.68, "r²SCAN-D4": 0.67, "B2GP-PLYP-D3(BJ)": 0.55, "CCSD(T)": 0.7}, "agreement": "They agree on its sign, and span 0.21 eV (28% of ωB97M-V's).", "of_which_eV": {"zero-point": 0.14, "spin–orbit": 0.0}}, "anion's_vertical_detachment_energy": {"eV": {"ωB97M-V": 1.09, "PBE0-D3(BJ)": 1.03, "r²SCAN-D4": 1.03, "B2GP-PLYP-D3(BJ)": 0.88, "CCSD(T)": 0.97}, "agreement": "They agree on its sign, and span 0.21 eV (19% of ωB97M-V's).", "of_which_eV": {"spin–orbit": 0.02}}, "the_ion's_relaxation_from_the_neutral's_structure_in_ωB97M-V_eV": -0.2, "the_extra_electron's_orbital_in_the_relaxed_anion_in_ωB97M-V": {"percent_on": {"Ta 5d": 85, "H 1s": 6, "beyond the free atoms' filled and partly filled shells": 4}, "rms_radius_Å": 1.6, "without_that_electron_it_is_a": "singlet"}}, "breaking": {"a_threshold_is": "The least energy that an electron has to bring, for two parts at rest in their lowest forms. An ion can appear later than that, since no barrier or rate of breaking is calculated, and attachment happens only at the molecule's resonances, which aren't calculated either. A negative threshold means that the step gives out energy. To break a bond into neutrals or an ion pair, an electron usually has to excite the molecule first, which can take several eV more than the energy given. Only the breaks that are listed were calculated, and another, such as one within a ligand or the loss of H2 or HX, may need less.", "breaks": [{"parts": [{"species": "TaH3", "name": "tantalum trihydride", "spins": {"TaH3": "triplet", "TaH3⁺": "doublet", "TaH3⁻": "quartet"}, "in_ωB97M-V_eV": {"adiabatic ionisation energy": 7.74, "adiabatic electron affinity": 0.85}}, {"species": "NEt", "name": "ethylnitrene", "spins": {"NEt": "triplet", "NEt⁺": "doublet", "NEt⁻": "doublet"}, "in_ωB97M-V_eV": {"adiabatic ionisation energy, to NEt⁺ (rearranged)": 6.88, "adiabatic electron affinity": 0.22}, "notes": ["NEt⁺ has 1 stretched or broken C–C bond (2.59 Å) and 1 new C–N contact at a bonding distance (1.42 Å).", "In the search's def2-SVP, the lowest form with the neutral's bonds is a quartet 4.5 eV higher, which may not be a minimum."]}], "thresholds": [{"bond dissociation energy at 0 K": "Ta(NEt)H3 → TaH3 + NEt", "eV": {"ωB97M-V": 6.44, "PBE0-D3(BJ)": 6.4, "r²SCAN-D4": 6.43, "B2GP-PLYP-D3(BJ)": 6.88, "CCSD(T)": 6.75}, "agreement": "They agree on its sign, and span 0.48 eV (7% of ωB97M-V's).", "of_which_eV": {"zero-point": -0.23, "spin–orbit": -0.04}}, {"dissociative ionisation": "e⁻ + Ta(NEt)H3 → TaH3⁺ + NEt + 2 e⁻", "eV": {"ωB97M-V": 14.18, "PBE0-D3(BJ)": 14.2, "r²SCAN-D4": 14.25, "B2GP-PLYP-D3(BJ)": 14.59, "CCSD(T)": 14.5}, "agreement": "They agree on its sign, and span 0.41 eV (3% of ωB97M-V's).", "of_which_eV": {"zero-point": -0.16, "spin–orbit": -0.01}, "dissociation_energy_of_Ta(NEt)H3⁺_into_these_in_ωB97M-V_eV": 4.94}, {"dissociative ionisation": "e⁻ + Ta(NEt)H3 → TaH3 + NEt⁺ (rearranged) + 2 e⁻", "eV": {"ωB97M-V": 13.32, "PBE0-D3(BJ)": 13.29, "r²SCAN-D4": 13.28, "B2GP-PLYP-D3(BJ)": 13.78, "CCSD(T)": 13.69}, "agreement": "They agree on its sign, and span 0.50 eV (4% of ωB97M-V's).", "of_which_eV": {"zero-point": -0.25, "spin–orbit": -0.04}, "dissociation_energy_of_Ta(NEt)H3⁺_into_these_in_ωB97M-V_eV": 4.08}, {"dissociative attachment": "e⁻ + Ta(NEt)H3 → TaH3⁻ + NEt", "eV": {"ωB97M-V": 5.59, "PBE0-D3(BJ)": 5.47, "r²SCAN-D4": 5.45, "B2GP-PLYP-D3(BJ)": 6.12, "CCSD(T)": 5.88}, "agreement": "They agree on its sign, and span 0.67 eV (12% of ωB97M-V's).", "of_which_eV": {"zero-point": -0.29, "spin–orbit": 0.06}, "dissociation_energy_of_Ta(NEt)H3⁻_into_these_in_ωB97M-V_eV": 6.35}, {"dissociative attachment": "e⁻ + Ta(NEt)H3 → TaH3 + NEt⁻", "eV": {"ωB97M-V": 6.22, "PBE0-D3(BJ)": 6.21, "r²SCAN-D4": 6.14, "B2GP-PLYP-D3(BJ)": 6.68, "CCSD(T)": 6.53}, "agreement": "They agree on its sign, and span 0.54 eV (9% of ωB97M-V's).", "of_which_eV": {"zero-point": -0.33, "spin–orbit": -0.04}, "dissociation_energy_of_Ta(NEt)H3⁻_into_these_in_ωB97M-V_eV": 6.98}, {"ion pair": "e⁻ + Ta(NEt)H3 → TaH3⁻ + NEt⁺ (rearranged) + e⁻", "eV": {"ωB97M-V": 12.47, "PBE0-D3(BJ)": 12.36, "r²SCAN-D4": 12.31, "B2GP-PLYP-D3(BJ)": 13.02, "CCSD(T)": 12.83}, "agreement": "They agree on its sign, and span 0.71 eV (6% of ωB97M-V's).", "of_which_eV": {"zero-point": -0.32, "spin–orbit": 0.06}}]}, {"parts": [{"species": "Ta(NEt)H2", "name": "(ethylimido)dihydridotantalum", "spins": {"Ta(NEt)H2": "doublet", "Ta(NEt)H2⁺": "singlet", "Ta(NEt)H2⁻": "triplet"}, "in_ωB97M-V_eV": {"adiabatic ionisation energy": 7.06, "adiabatic electron affinity": 0.82}}, {"species": "H", "name": "hydrogen atom", "spins": {"H": "doublet", "H⁺": "singlet", "H⁻": "singlet"}, "in_ωB97M-V_eV": {"adiabatic ionisation energy": 13.45, "adiabatic electron affinity": 0.76}}], "thresholds": [{"bond dissociation energy at 0 K": "Ta(NEt)H3 → Ta(NEt)H2 + H", "eV": {"ωB97M-V": 3.42, "PBE0-D3(BJ)": 3.29, "r²SCAN-D4": 3.33, "B2GP-PLYP-D3(BJ)": 3.39, "CCSD(T)": 3.43}, "agreement": "They agree on its sign, and span 0.14 eV (4% of ωB97M-V's).", "of_which_eV": {"zero-point": -0.21, "spin–orbit": -0.01}}, {"dissociative ionisation": "e⁻ + Ta(NEt)H3 → Ta(NEt)H2⁺ + H + 2 e⁻", "eV": {"ωB97M-V": 10.48, "PBE0-D3(BJ)": 10.31, "r²SCAN-D4": 10.39, "B2GP-PLYP-D3(BJ)": 10.27, "CCSD(T)": 10.4}, "agreement": "They agree on its sign, and span 0.21 eV (2% of ωB97M-V's).", "of_which_eV": {"zero-point": -0.16, "spin–orbit": 0.01}, "dissociation_energy_of_Ta(NEt)H3⁺_into_these_in_ωB97M-V_eV": 1.24}, {"dissociative ionisation": "e⁻ + Ta(NEt)H3 → Ta(NEt)H2 + H⁺ + 2 e⁻", "eV": {"ωB97M-V": 16.87, "PBE0-D3(BJ)": 16.93, "r²SCAN-D4": 16.94, "B2GP-PLYP-D3(BJ)": 16.96, "CCSD(T)": 17.03}, "agreement": "They agree on its sign, and span 0.16 eV (1% of ωB97M-V's).", "of_which_eV": {"zero-point": -0.21, "spin–orbit": -0.01}, "dissociation_energy_of_Ta(NEt)H3⁺_into_these_in_ωB97M-V_eV": 7.63}, {"dissociative attachment": "e⁻ + Ta(NEt)H3 → Ta(NEt)H2⁻ + H", "eV": {"ωB97M-V": 2.6, "PBE0-D3(BJ)": 2.5, "r²SCAN-D4": 2.55, "B2GP-PLYP-D3(BJ)": 2.75, "CCSD(T)": 2.65}, "agreement": "They agree on its sign, and span 0.25 eV (10% of ωB97M-V's).", "of_which_eV": {"zero-point": -0.33, "spin–orbit": 0.0}, "dissociation_energy_of_Ta(NEt)H3⁻_into_these_in_ωB97M-V_eV": 3.36}, {"dissociative attachment": "e⁻ + Ta(NEt)H3 → Ta(NEt)H2 + H⁻", "eV": {"ωB97M-V": 2.66, "PBE0-D3(BJ)": 2.71, "r²SCAN-D4": 2.65, "B2GP-PLYP-D3(BJ)": 2.88, "CCSD(T)": 2.71}, "agreement": "They agree on its sign, and span 0.23 eV (9% of ωB97M-V's).", "of_which_eV": {"zero-point": -0.21, "spin–orbit": -0.01}, "dissociation_energy_of_Ta(NEt)H3⁻_into_these_in_ωB97M-V_eV": 3.42}, {"ion pair": "e⁻ + Ta(NEt)H3 → Ta(NEt)H2⁺ + H⁻ + e⁻", "eV": {"ωB97M-V": 9.71, "PBE0-D3(BJ)": 9.72, "r²SCAN-D4": 9.72, "B2GP-PLYP-D3(BJ)": 9.76, "CCSD(T)": 9.68}, "agreement": "They agree on its sign, and span 0.08 eV (1% of ωB97M-V's).", "of_which_eV": {"zero-point": -0.16, "spin–orbit": 0.01}}]}], "notes": ["In ωB97M-V the lowest dissociative ionisation here is e⁻ + Ta(NEt)H3 → Ta(NEt)H2⁺ + H + 2 e⁻, at 10.48 eV. It's the lowest in the other methods too.", "In ωB97M-V the lowest dissociative attachment here is e⁻ + Ta(NEt)H3 → Ta(NEt)H2⁻ + H, at 2.60 eV. It's the lowest in the other methods too."]}, "structures": [{"species": "Ta(NEt)H3", "spin": "singlet", "in_ωB97X-D3(BJ)": {"parts": [{"part": "Ta", "count": 1, "Hirshfeld_charge_e": 0.64}, {"part": "NEt", "count": 1, "distances_Å": {"Ta–N": 1.737}, "Hirshfeld_charge_e": -0.19}, {"part": "H", "count": 3, "distances_Å": {"Ta–H": 1.794}, "Hirshfeld_charge_e": -0.15}], "angles_degrees": {"H–Ta–H": [115], "H–Ta–N": [103]}, "zero_point_energy_eV": 2.477, "atoms_Å": "Ta 0.000 0.000 0.000; C 2.476 -0.297 3.089; C 2.409 0.702 1.939; N 1.326 0.406 1.047; H 1.547 -0.277 3.664; H 2.620 -1.309 2.705; H 3.306 -0.055 3.757; H 3.345 0.690 1.371; H 2.278 1.718 2.327; H 0.089 1.255 -1.280; H 0.403 -1.664 -0.538; H -1.425 0.120 1.084"}}, {"species": "Ta(NEt)H3⁺", "spin": "doublet", "⟨S²⟩_in_ωB97M-V": 0.76, "starts_relaxed": {"by the learned potential": 24, "by DFT": 3}, "in_ωB97X-D3(BJ)": {"parts": [{"part": "Ta", "count": 1, "Hirshfeld_charge_e": 0.97, "Hirshfeld_spin": 0.14}, {"part": "NEt", "count": 1, "distances_Å": {"Ta–N": 1.847}, "Hirshfeld_charge_e": 0.25, "Hirshfeld_spin": 0.83}, {"part": "H", "count": 3, "distances_Å": {"Ta–H": 1.741}, "Hirshfeld_charge_e": -0.07, "Hirshfeld_spin": 0.0}], "angles_degrees": {"H–Ta–H": [112, 116], "H–Ta–N": [99, 108, 109]}, "zero_point_energy_eV": 2.412, "atoms_Å": "Ta 0.000 0.000 0.000; C 2.753 -1.259 2.816; C 2.741 -0.219 1.711; N 1.564 -0.122 0.975; H 1.978 -1.046 3.554; H 2.590 -2.258 2.408; H 3.722 -1.245 3.317; H 3.553 -0.361 0.967; H 2.965 0.807 2.070; H 0.471 1.256 -1.109; H -0.256 -1.522 -0.825; H -1.284 0.528 1.066"}}, {"species": "Ta(NEt)H3⁻", "spin": "doublet", "⟨S²⟩_in_ωB97M-V": 0.75, "starts_relaxed": {"by the learned potential": 24, "by DFT": 2}, "in_ωB97X-D3(BJ)": {"parts": [{"part": "Ta", "count": 1, "Hirshfeld_charge_e": 0.17, "Hirshfeld_spin": 0.91}, {"part": "NEt", "count": 1, "distances_Å": {"Ta–N": 1.794}, "Hirshfeld_charge_e": -0.47, "Hirshfeld_spin": 0.0}, {"part": "H", "count": 2, "distances_Å": {"Ta–H": 1.84}, "Hirshfeld_charge_e": -0.23, "Hirshfeld_spin": 0.04}, {"part": "H", "count": 1, "distances_Å": {"Ta–H": 1.891}, "Hirshfeld_charge_e": -0.24, "Hirshfeld_spin": 0.01}], "angles_degrees": {"H–Ta–H": [91, 117, 118], "H–Ta–N": [107, 108, 114]}, "zero_point_energy_eV": 2.336, "atoms_Å": "Ta 0.000 0.000 0.000; C 2.482 0.385 3.227; C 2.699 0.331 1.711; N 1.481 0.189 0.994; H 1.833 1.227 3.482; H 1.989 -0.531 3.566; H 3.433 0.495 3.765; H 3.381 -0.504 1.486; H 3.226 1.248 1.402; H 0.107 1.201 -1.389; H 0.298 -1.397 -1.156; H -1.599 -0.025 1.009"}}], "notes_on_the_results": {"doubts": ["ωB97M-V is 0.38 eV from CCSD(T) for e⁻ + Ta(NEt)H3 → TaH3 + NEt⁺ (rearranged) + 2 e⁻ (and over 0.35 eV for 1 more threshold), so the main value is unsure.", "In the reference determinant of CCSD(T), NEt⁻ is a mixture of spins (⟨S²⟩ is 1.16, against 0.75 for a pure doublet), which makes CCSD(T) less sure.", "The methods disagree on the spin of Ta(NEt)H2⁻: the singlet is lower in B2GP-PLYP-D3(BJ), by up to 0.04 eV. The relaxed Ta(NEt)H2⁻ is taken as the triplet in every method."]}, "run_times": ["ωB97X-D3(BJ) relaxations of a neutral species, with its vibrations, and its single points in four functionals and with spin–orbit coupling, and its ions at that structure, its Hartree–Fock orbitals and its dipole in small fields, in PySCF (12 atoms): 769 s on 8 vCPUs (AMD EPYC).", "CCSD(T) in a quadruple-zeta basis, in PySCF, 12 runs (11 to 12 atoms): 106 to 992 s each on 16 vCPUs (AMD EPYC).", "search over the ions' shapes, conformers and spins, with the learned potential OrbMol-v2, 4 runs (4 to 12 atoms): 20 to 63 s each on 4 vCPUs (AMD EPYC).", "ωB97X-D3(BJ) relaxations of a cation, with its vibrations, and its single points in four functionals and with spin–orbit coupling, in PySCF (12 atoms): 559 s on 8 vCPUs (AMD EPYC).", "ωB97X-D3(BJ) relaxations of an anion, with its vibrations, and its single points in four functionals and with spin–orbit coupling, in PySCF (12 atoms): 594 s on 8 vCPUs (AMD EPYC).", "ωB97X-D3(BJ) relaxations of a neutral species, with its vibrations, and its single points in four functionals and with spin–orbit coupling, and its ions at that structure, its Hartree–Fock orbitals and its dipole in small fields, in PySCF, 4 runs (1 to 11 atoms): 6 to 1,083 s each on 4 vCPUs (AMD EPYC).", "CCSD(T) in a quadruple-zeta basis, in PySCF, 9 runs (1 to 8 atoms): 4 to 192 s each on 4 vCPUs (AMD EPYC).", "ωB97X-D3(BJ) relaxations of a cation, with its vibrations, and its single points in four functionals and with spin–orbit coupling, in PySCF, 5 runs (1 to 11 atoms): 4 to 580 s each on 4 vCPUs (AMD EPYC).", "ωB97X-D3(BJ) relaxations of an anion, with its vibrations, and its single points in four functionals and with spin–orbit coupling, in PySCF, 4 runs (1 to 11 atoms): 4 to 1,352 s each on 4 vCPUs (AMD EPYC, Intel Xeon).", "search over shapes, conformers and spins, with the learned potential OrbMol-v2 (8 atoms): 15 s on 4 vCPUs (AMD EPYC)."]}